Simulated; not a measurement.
{"subject": "Segregation of B as an interstitial to the Σ5 (210)[001] symmetric tilt boundary of NiSi2 (fluorite)", "series": ["Guests as interstitials at the Σ5 (210)[001] symmetric tilt boundary of NiSi2 (fluorite), in which the guest changes", "B as an interstitial at the grain boundaries of NiSi2 (fluorite), in which the boundary changes"], "method": "Plane-wave PAW r²SCAN, at a cutoff of 480 eV, with no spin–orbit coupling, zero-point energy or entropy. The periodic cell has 252 sites and one guest for every 1.30 nm² of the boundary, 10.8 Å from its images. Its size is fixed, and its second boundary, whose atoms are held, is 12.9 Å away. The learned potential PET-MAD proposed forms at the boundary from 66 starts. r²SCAN relaxed 6 of those forms, mostly the likeliest to be lowest. The perfect crystal, in a cell of 96 sites, was searched likewise. The potential also started the guest on the host's sites, with that atom pushed into a hole or onto the face, and in further holes. Forms that DFT found lower from those are included. Throughout, the perfect crystal included, the guest is an added atom. It may prefer another sort of site, which isn't compared here. A guest beside a vacancy wasn't tried, and a large one may lie lower there. Relaxations ran to 0.015 eV/Å, looser than the program's default, on 3 k-points with a Gaussian smearing of 0.25 eV. Each energy is a single point on 19 k-points, at a smearing of 0.15 eV, with a search for lower electronic states, extrapolated to no smearing. In those the program solves a few k-points and interpolates to the rest, which isn't its default, and the search's trials take a coarser mesh. The other cells' meshes are about as dense. The other methods are such single points on r²SCAN's lowest structures, scaled to their own volume of NiSi2: PBEsol (360 eV, lengths × 1.0007) and RPBE (360 eV, lengths × 1.0174). Neighbours are an element's atoms up to 1.25 times as far as its nearest. A segregation energy is a form's energy less that of the guest's lowest form in the perfect crystal, so a negative one means that the boundary binds it. Whether the guest would dissolve or precipitate isn't tested.", "known_errors": "In our tests on 6 cases in conducting compounds, twice the area moved the lowest segregation energy by 0.03 eV on average (3% of the mean size, and at most 0.05 eV), and the change in the work of separation by 0.02 eV on average (2% of the mean size, and at most 0.03 eV). Harder searches on other potentials found a form over 0.05 eV lower, in the bulk or at the boundary, in 1 of 20 random cases, and on the faces in 1 of 20. The wider cells were of NiAl, RuAl and TiN, the searches were in those, ZrN and TaN, and neither had a silicide or an antisite. An added guest in a conducting compound has many forms. ", "lab_check": "Too few measurements could be compared to pass or fail our segregation energies in conducting compounds. Against the only one, a loosely measured free energy in NiAl, r²SCAN bound the guest too strongly, by 438% of the measured size.", "clean_boundary": {"method": "r²SCAN", "crystal": "fluorite", "sigma": 5, "disorientation_deg": 36.87, "energy_J_m2": 0.953, "excess_volume_A": 0.22, "roomiest_hole_radius_A": 2.45, "roomiest_hole_radius_in_the_bulk_A": 2.33, "repeat_in_coincidence_cells": 2, "found_by": "A search of 6,243 trials on interatomic potentials, ranked by the learned PET-MAD, varied the grains' slide, the boundary's number of atoms and its repeat, at the crystal's composition. r²SCAN relaxed the lowest candidates, and this is the lowest of those that ended soundly, or the simplest that ties with it. Another form lies within 3% of its energy."}, "in_the_perfect_crystal": [{"form": "interstitial", "r²SCAN": {"nearest_site_of_the_clean_cell_A": 0.77, "guest_to_neighbours_A": {"Ni": [1.9], "Si": [2.05, 2.06, 2.06, 2.06]}, "guest_Voronoi_volume_A3": 10.6, "largest_move_of_the_host_A": 1.13, "guest_Bader_charge_e": -1.67}}, {"form": "interstitial", "r²SCAN": {"nearest_site_of_the_clean_cell_A": 1.32, "guest_to_neighbours_A": {"Ni": [1.89], "Si": [1.92, 1.92, 2.08, 2.09]}, "guest_Voronoi_volume_A3": 10.3, "largest_move_of_the_host_A": 0.58, "guest_Bader_charge_e": -2.0, "above_the_lowest_eV": 0.1}}], "at_the_boundary": [{"form": "interstitial, on the plane", "such_places_per_nm2": 1.54, "r²SCAN": {"nearest_site_of_the_clean_cell_A": 1.71, "guest_to_neighbours_A": {"Si": [1.98, 2.04, 2.05, 2.06, 2.07], "Ni": [2.09]}, "guest_Voronoi_volume_A3": 10.1, "largest_move_of_the_host_A": 0.28, "guest_Bader_charge_e": -2.53, "segregation_energy_eV": -3.56}}, {"form": "interstitial, 1.0 Å from the plane", "such_places_per_nm2": 1.54, "r²SCAN": {"nearest_site_of_the_clean_cell_A": 1.45, "guest_to_neighbours_A": {"Si": [1.95, 1.97, 2.02], "Ni": [2.0]}, "guest_Voronoi_volume_A3": 12.1, "largest_move_of_the_host_A": 0.58, "guest_Bader_charge_e": -1.65, "segregation_energy_eV": -2.89}}, {"form": "interstitial, 1.0 Å from the plane", "such_places_per_nm2": 1.54, "r²SCAN": {"nearest_site_of_the_clean_cell_A": 1.61, "guest_to_neighbours_A": {"Si": [2.15, 2.23, 2.3, 2.61], "Ni": [2.2, 2.3, 2.34]}, "guest_Voronoi_volume_A3": 12.3, "largest_move_of_the_host_A": 1.64, "guest_Bader_charge_e": -0.61, "segregation_energy_eV": -2.77}}, {"form": "interstitial, 1.0 Å from the plane", "such_places_per_nm2": 1.54, "r²SCAN": {"nearest_site_of_the_clean_cell_A": 1.14, "guest_to_neighbours_A": {"Ni": [1.96], "Si": [1.96, 1.99, 2.02, 2.32]}, "guest_Voronoi_volume_A3": 11.1, "largest_move_of_the_host_A": 0.83, "guest_Bader_charge_e": -1.79, "segregation_energy_eV": -2.61}}, {"form": "interstitial, 0.8 Å from the plane", "such_places_per_nm2": 1.54, "r²SCAN": {"nearest_site_of_the_clean_cell_A": 1.87, "guest_to_neighbours_A": {"Si": [2.04, 2.08, 2.17, 2.22], "Ni": [2.19, 2.32]}, "guest_Voronoi_volume_A3": 11.6, "largest_move_of_the_host_A": 0.3, "guest_Bader_charge_e": -1.23, "segregation_energy_eV": -2.59}}], "lowest_form": {"segregation_energy_eV": {"r²SCAN": -3.56, "PBEsol": -3.29, "RPBE": -2.96}, "agreement": "The methods agree on the sign. In r²SCAN, PBEsol and RPBE the boundary binds the guest. They span 0.60 eV, or 17% of the largest."}, "cohesion": {"method": "The cell is parted at the weakest cut that was found for the clean boundary (others may be as weak) by 13 Å of vacuum, with a dipole correction, and relaxed. The change in the work of separation is the guest's energy on the faces less that in its lowest form at the boundary (Rice and Wang's measure), so a positive one strengthens it and a negative one embrittles it. This is ideal brittle parting, with no plasticity, and it matters only as far as the guest gathers there. r²SCAN relaxed 4 of the potential's forms on the faces.", "lab_check": "Too few measurements could be compared to pass or fail our changes to cohesion in conducting compounds. r²SCAN had the right sign for 0 of 2 guests that mechanical tests find to strengthen NiAl's boundaries, or for 2 of 2 with the guest left where the cut finds it. No other compound was checked.", "doubts": ["Some of these results are doubtful; see the notes after them."], "with_the_guest_in_its_lowest_form_on_or_just_under_either_face": {"form": "added, 0.9 Å beneath the outermost plane of a face that ends in Si, though open to the vacuum, on a site of Ni, whose atom it has pushed out", "r²SCAN": {"site_without_the_guest": {"neighbours": "6 Si at a mean 2.33 Å"}, "guest_to_the_pushed_atom_A": 2.12, "guest_off_that_site_A": 0.33, "guest_to_neighbours_A": {"Si": [2.05, 2.07, 2.07, 2.08], "Ni": [2.12]}, "largest_move_of_the_host_but_for_the_pushed_atom_A": 1.82, "guest_Bader_charge_e": -1.75, "change_in_work_function_eV": -0.05, "segregation_energy_eV": -3.61}, "change_in_work_of_separation_eV_per_guest": {"r²SCAN": -0.04, "PBEsol": -0.11, "RPBE": -0.17}, "at_this_coverage": {"r²SCAN": {"J_m2": 0.0, "percent_of_the_clean_work": -0.2}}, "agreement": "In PBEsol and RPBE it lowers the work of separation of the boundary. In r²SCAN the value is within 0.05 eV of zero. They span 0.13 eV, or 76% of the largest."}, "with_the_guest_left_where_that_cut_finds_it": {"form": "added, 0.7 Å beneath the outermost plane of a face that ends in Si, though open to the vacuum", "r²SCAN": {"guest_to_neighbours_A": {"Ni": [1.94, 2.39], "Si": [1.95, 2.01, 2.16]}, "largest_move_of_the_host_A": 0.55, "guest_Bader_charge_e": -1.57, "change_in_work_function_eV": -0.03, "segregation_energy_eV": -3.16}, "change_in_work_of_separation_eV_per_guest": {"r²SCAN": 0.4, "PBEsol": 0.29, "RPBE": 0.27}, "at_this_coverage": {"r²SCAN": {"J_m2": 0.05, "percent_of_the_clean_work": 2.3}}, "agreement": "The methods agree on the sign. In r²SCAN, PBEsol and RPBE it raises the work of this parting, which isn't the easiest. They span 0.13 eV, or 32% of the largest."}, "notes_on_the_results": {"doubts": ["A form that counts on the faces moves three or more of the host's atoms by over 0.6 Å in this narrow cell, so its energy may depend on the coverage. "]}}, "structure": {"about": "The lowest form at the boundary, relaxed in r²SCAN, in Å, from the guest outwards. The boundary is normal to z.", "cell": [[10.772, 0.0, 0.0], [5.386, 12.044, 0.0], [0.0, 0.0, 25.739]], "atoms": "B 0.00 0.00 0.00; Si -1.23 0.78 1.34; Si -1.20 -1.64 0.02; Si -1.50 0.72 -1.20; Si 1.41 -1.50 0.12; Si 1.60 0.76 -1.08; Ni 1.46 0.78 1.27; Ni 0.06 1.30 -2.85; Ni -2.59 -1.24 -1.74; Ni -2.65 -1.09 1.79; Ni -0.03 1.35 3.14; Ni 2.68 -1.22 -1.76; Ni -2.49 2.45 0.26; Ni 0.19 -3.51 0.25; Ni 2.87 -1.23 1.85; Si -1.29 -0.55 -3.46; Si 1.39 -0.51 -3.46; Si 1.42 -0.43 3.46; Ni 2.74 2.61 -0.08; Si 1.31 -2.98 -2.09; Si -1.33 -0.47 3.60; Si -1.25 -2.91 2.23; Si -1.37 3.02 -2.07; Si -1.22 -3.09 -2.07; Si 1.45 2.93 2.16; Si 1.40 -2.93 2.29; Si 1.42 3.07 -2.11; Si 3.79 0.84 1.17; Si -1.28 3.12 2.30; Si -3.89 0.82 1.11; Si -4.05 -1.51 -0.04; Si 4.13 -1.52 -0.01; Ni 0.05 -2.38 -3.96; Ni 0.02 -2.29 4.06; Si 1.42 4.51 -0.01; Si -1.37 4.63 0.15; Ni -0.05 4.82 -1.74; Si -1.29 1.89 -4.61; Ni 0.17 4.81 1.85; Si 1.41 1.91 -4.60; Si -3.98 -0.55 -3.39; Si -3.91 2.94 -2.07; Si 4.10 -0.51 -3.39; Si 1.41 1.98 4.76; Si -4.01 -0.46 3.53; Si -1.35 1.99 4.81; Si 5.33 0.49 -0.65; Si -4.03 -2.91 2.18; Si -1.15 -5.20 1.12; Si -4.02 -3.06 -2.08; Si 4.12 -0.48 3.56; Si 4.09 2.99 -2.08; Si -3.95 3.11 2.22; Si 1.21 -5.27 -1.16; Si 4.08 3.14 2.17; Si 1.67 -5.29 1.15; Ni -2.63 0.09 -5.25; Ni 2.76 0.13 -5.24; Ni -2.63 3.64 -3.96; Ni -2.71 0.17 5.37; Ni 2.75 0.17 5.35; Ni 2.75 3.67 -3.92; Si 4.06 4.53 -0.03; Ni -2.65 -4.67 2.88; Ni -2.61 -4.78 -2.74; Ni 2.78 3.71 4.00; Ni -2.67 3.74 4.06; Ni 2.75 -4.74 -2.77; Si -1.29 -1.74 -5.76; Si 1.42 -1.72 -5.74; Si -2.72 -5.54 -0.63; Ni 2.66 -4.69 3.09; Si 1.38 -1.63 5.86; Ni 5.47 1.24 -2.75; Si -1.32 -1.65 5.88; Ni 5.42 1.35 2.88; Si -1.30 -4.18 -4.54; Si -3.99 1.85 -4.54; Si 1.41 -4.14 -4.58; Ni -5.35 -3.43 -0.05; Si -1.34 -4.06 4.71; Si 4.11 1.88 -4.51; Si 1.36 -4.05 4.77; Si -4.03 1.97 4.70; Si 4.10 1.95 4.70; Si 1.39 5.52 -3.36; Si -1.31 5.52 -3.45; Si -1.28 5.59 3.47; Si 1.42 5.55 3.56; Si -4.27 -5.19 1.16; Ni 0.06 2.53 -6.39; Ni -5.33 -2.37 -3.95; Ni -5.31 -2.32 4.02; Ni 0.05 2.62 6.56; Si -1.28 0.73 -7.00; Si 1.42 0.75 -7.01; Si -3.99 -1.73 -5.74; Si 4.10 -1.71 -5.73; Si -1.27 4.30 -5.74; Si -1.31 0.82 7.12; Si -3.96 -4.15 -4.51; Si 1.41 4.32 -5.72; Si -4.02 -1.67 5.87; Si 1.39 0.80 7.15; Si 4.10 -1.67 5.86; Si -3.97 -4.08 4.70; Si 1.41 4.36 5.85; Si -1.31 4.39 5.87; Ni 5.54 4.81 -1.74; Si -6.62 -2.96 -2.12; Ni 0.10 -1.09 -7.50; Ni 5.50 4.96 1.78; Si -6.63 -3.10 2.16; Si 4.12 5.48 -3.36; Ni 0.02 -1.02 7.62; Ni -2.65 -3.53 -6.34; Si 4.10 5.57 3.51; Ni 2.75 -3.51 -6.37; Ni -2.67 -3.44 6.51; Ni 2.73 -3.41 6.54; Ni 0.07 -5.93 -5.24; Ni -0.01 -5.85 5.37; Si -3.99 0.71 -7.01; Si 4.07 0.74 -7.03; Si -4.03 0.79 7.14; Si 4.08 4.30 -5.73; Si 6.95 4.44 0.03; Si 4.07 0.78 7.16; Si 4.06 4.35 5.87; Si -6.55 -5.25 -1.04; Ni -6.65 -5.26 1.23; Si -1.27 -2.90 -8.10; Ni 5.43 2.49 -6.33; Si 1.42 -2.89 -8.17; Ni 5.41 2.58 6.50; Si -1.27 3.14 -8.18; Si -1.33 -2.81 8.30; Si 1.38 3.16 -8.19; Si 1.41 -5.30 -7.00; Si -1.29 -5.31 -7.01; Si 1.39 -2.77 8.33; Si 1.37 -5.20 7.12; Si -1.33 -5.23 7.14; Si -1.30 3.26 8.34; Si 1.36 3.23 8.38; Si -6.69 -4.12 -4.57; Si -6.69 -4.05 4.75; Ni -2.63 1.37 -8.81; Ni -5.35 -1.09 -7.53; Ni -2.59 4.93 -7.50; Si -1.28 -0.45 -9.27; Ni 2.70 1.40 -8.86; Ni -5.36 -1.05 7.64; Ni 2.73 4.93 -7.52; Ni -2.66 1.46 8.90; Si 6.81 5.47 -3.46; Ni 2.72 1.43 8.95; Si 6.76 5.56 3.60; Si 1.38 -0.46 -9.36; Ni -2.67 5.01 7.62; Si -1.33 -0.37 9.41; Ni -5.33 -5.89 -5.23; Si -4.00 -2.90 -8.13; Ni 2.73 4.97 7.64; Si -3.96 3.13 -8.10; Ni -5.33 -5.85 5.35; Si 4.06 -2.87 -8.18; Si 1.35 -0.38 9.50; Si 4.08 3.13 -8.13; Si -4.00 -2.83 8.31; Si -4.01 -5.28 -7.02; Si 4.05 -2.80 8.37; Si -4.01 -5.24 7.16; Si 4.08 3.20 8.30; Si 6.80 4.28 -5.75; Ni 0.06 -4.65 -8.81; Si 6.75 4.37 5.87; Ni 0.04 -4.56 8.90; Si 4.05 -0.44 -9.32; Si -3.98 -0.41 9.42; Si -4.01 -0.48 -9.41; Si 4.09 -0.42 9.51; Ni -2.58 -2.25 -9.78; Ni 2.74 -2.26 -9.99; Ni -2.66 -2.20 10.11; Ni 0.05 3.76 -10.00; Ni 2.70 -2.16 10.13; Ni 0.01 3.86 10.14; Si -1.36 2.00 -10.65; Si 1.36 5.58 -9.31; Si -1.31 5.56 -9.36; Si 1.41 1.97 -10.70; Si -6.66 -5.27 -7.01; Ni -0.01 0.16 -11.09; Si -6.69 -5.22 7.14; Si 1.40 2.13 10.80; Si -1.39 2.17 10.81; Si 1.39 5.60 9.51; Si -1.34 5.64 9.51; Ni -0.06 0.30 11.13; Si 6.75 3.21 8.29; Ni -5.38 -4.63 -8.86; Ni -5.36 -4.59 8.95; Si -1.31 -4.02 -10.58; Si 1.34 -4.02 -10.65; Si -4.01 2.00 -10.58; Si 1.30 -3.85 10.81; Si -1.22 -3.96 10.78; Si 4.06 5.54 -9.41; Si -3.91 2.06 10.78; Si 4.03 2.17 -10.72; Si 4.03 2.03 10.76; Si 4.10 5.61 9.42; Ni 5.50 3.77 -9.78; Si -1.11 -1.67 11.71; Si 1.24 -1.74 -11.74; Si -1.57 -1.65 -11.72; Si -4.05 -3.85 -10.72; Ni 5.42 3.82 10.11; Si -4.05 -3.99 10.76; Ni 5.31 0.29 -11.01; Ni -5.25 0.29 11.12; Ni -4.03 -1.68 -11.64; Si 1.67 4.27 -11.71; Si -1.45 4.28 -11.74; Si 4.36 -1.75 -11.71; Si 2.81 -1.41 12.24; Si -4.15 -1.70 11.83; Ni -2.77 -5.73 -11.01; Ni -2.56 -5.73 11.12; Si 6.80 5.57 -9.27; Ni 2.63 -5.72 11.13; Ni 2.68 -5.86 -11.09; Si 6.75 5.65 9.41; Si 1.42 0.58 12.84; Si -1.46 0.65 -12.84; Ni -0.11 -3.41 -12.59; Ni 4.05 4.34 -11.64; Si 0.12 4.61 12.24; Ni -2.80 2.61 -12.59; Si 3.92 4.32 11.83; Si -6.67 -4.05 -10.70; Si -6.68 -3.89 10.80; Si -3.93 0.46 -12.72; Ni 2.74 2.50 12.83; Si 4.06 0.59 12.86; Si -1.24 -5.56 -12.72; Si 1.23 -5.38 -12.84; Si 6.51 4.37 -11.72; Si 6.97 4.35 11.71; Ni -5.34 -3.52 12.83; Si -4.02 -5.43 12.86; Si -6.66 -5.44 12.84"}, "run_times": ["relaxations with the learned potential PET-MAD, which propose the guest's sites, 4 runs (96 to 252 atoms): 230 to 1,260 s each on 16 vCPUs (AMD EPYC, Intel Xeon).", "r²SCAN relaxation, 12 runs (96 to 97 atoms): 52 to 329 s each on 8 vCPUs (AMD EPYC, Intel Xeon).", "r²SCAN single point, with a search for lower electronic states, in the DFT code, 3 runs (96 to 97 atoms): 416 to 575 s each on 8 vCPUs (AMD EPYC, Intel Xeon).", "PBEsol stresses of the perfect crystal, for its lattice, in the DFT code (3 atoms): 6 s on 16 vCPUs (AMD EPYC).", "PBEsol single point, with a search for lower electronic states, in the DFT code, 2 runs (96 to 97 atoms): 155 to 204 s each on 8 vCPUs (AMD EPYC, Intel Xeon).", "RPBE stresses of the perfect crystal, for its lattice, in the DFT code (3 atoms): 6 s on 16 vCPUs (AMD EPYC).", "RPBE single point, with a search for lower electronic states, in the DFT code, 2 runs (96 to 97 atoms): 210 to 226 s each on 8 vCPUs (AMD EPYC, Intel Xeon).", "r²SCAN relaxation, 5 runs (252 atoms): 13 to 26 s each on one H200.", "r²SCAN relaxation, 14 runs (252 to 253 atoms): 216 to 1,287 s each on 16 vCPUs (AMD EPYC).", "r²SCAN single point, with a search for lower electronic states, in the DFT code, 8 runs (252 to 253 atoms): 50 to 87 s each on one H200.", "PBEsol single point, with a search for lower electronic states, in the DFT code, 4 runs (252 to 253 atoms): 27 to 39 s each on one H200.", "RPBE single point, with a search for lower electronic states, in the DFT code, 3 runs (252 to 253 atoms): 27 to 37 s each on one H200.", "RPBE single point, with a search for lower electronic states, in the DFT code, 2 runs (252 to 253 atoms): 31 to 41 s each on one H100.", "r²SCAN relaxation, 4 runs (252 to 253 atoms): 19 to 28 s each on one H100.", "r²SCAN single point, with a search for lower electronic states, in the DFT code (253 atoms): 88 s on one H100.", "PBEsol single point, with a search for lower electronic states, in the DFT code (253 atoms): 43 s on one H100."]}